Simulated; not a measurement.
{"formula": "Rb2Zn3S4", "space_group": "Ibam", "property": "lattice thermal conductivity", "of": {"temperature_K": 600}, "method": {"name": "the phonons' Boltzmann equation with three-phonon, four-phonon and isotope scattering, and wave-like tunnelling between branches, on forces from r²SCAN", "program": "The DFT code, phono3py 4.13 and FourPhonon 1.3, with our own scripts for the force constants", "known_error": "In our tests near 300 K, some in PBEsol, crystals that were too anharmonic for this method or had imaginary modes came out at 0.3 to 4 times the measured value."}, "notes": ["The crystal is taken as perfectly ordered, and any mixing of its elements on one kind of site, as in a solid solution, would usually lower the conductivity, and greatly if their masses differ widely.", "An element's sites are numbered in the order in which the structure lists them.", "Wavevectors q are in the reciprocal axes of the conventional cell.", "The remaining notes are on the crystal's structure and ground state.", "The gap in r²SCAN is typically 20 to 30% too narrow, by our tests."], "caution": "Some of these results are doubtful; see the notes after them.", "structure": {"cell": {"a": 5.747, "b": 11.108, "c": 13.54}, "sites": [["Rb", "8j", 0.2337, 0.379, 0], ["Zn", "4a", 0, 0, 0.25], ["Zn", "8g", 0, 0.2754, 0.25], ["S", "16k", 0.2218, 0.1326, 0.1517]], "relaxed_in": "r²SCAN", "starting_structure": "a calculated one from the Materials Project"}, "values": {"conductivity_W_per_m_K": null}, "ground_state": {"method": "r²SCAN", "program": "dft", "energy_above_hull_meV_per_atom": 0, "magnetic_order": "none"}, "notes_on_the_results": {"notes": ["The conductivity isn't settled, since in displacements as large as thermal motion's at 600 K the cubic forces are 34.3% of the harmonic ones, and we trust force constants of the lattice at rest only up to 30%. Its phonons' widths are on average 7.5% of their frequencies. The fitted force constants give no imaginary phonon.", "The solution itself came to 0.78 W/(m K), as a mean over directions. That and the figures below may be far off, and count as no values. In our tests, crystals that were too anharmonic mostly came out at 0.4 to 0.9 times their measured conductivities, but CuI at 4 times. The force constants were fitted to the forces in 78 randomly displaced supercells, with Born charges found by perturbation theory with r²SCAN.", "By direction, the solution came to 0.95 W/(m K) along a, 0.84 along b and 0.55 along c.", "The heat capacity is 1.70 MJ/(m³ K). In displacements as large as classical thermal motion's, the cubic forces are 34% of the harmonic ones. The strongest bonds set that figure, which says little of a loosely held atom. Over all the modes, most of which carry little heat, the phonons' widths are on average 7.5% of their frequencies. Four-phonon collisions make 23% of the scattering of those that carry the heat.", "Half of the heat is carried by phonons below 39 cm⁻¹, and nine tenths below 129, in a spectrum that reaches 337 and whose widest gap runs from 161 to 184. Half is carried by free paths of over 7.4 nm, in modes that hold 1.00% of the heat capacity. Half is carried by phonons that are faster than 2.0 km/s, and half by those that live longer than 3.4 ps. These medians follow whichever modes still carry the heat, so more scattering can raise them.", "By frequency, in steps of 20 cm⁻¹ from zero, the shares of the heat are 18, 35, 19, 8, 6, 5, 3 and 4%, with 4% above 160. By branch, counted from the lowest at each wavevector, the first 6 carry 18, 25, 23, 4, 2 and 1%, and the other 48 together 28%.", "These are the 8 modes with the largest shares of the heat on this mesh of 450 wavevectors, each with its number of equivalent wavevectors, its frequency, speed and lifetime, and their joint share: branch 3 at q = (0, 0, 1/5), ×2, 18 cm⁻¹, 3.6 km/s, 24 ps, 3.5%; branch 1 at q = (0, 1/5, 1/5), ×4, 16 cm⁻¹, 2.0 km/s, 26 ps, 2.5%; branch 2 at q = (1/9, 0, 0), ×2, 17 cm⁻¹, 2.6 km/s, 22 ps, 2.4%; branch 2 at q = (0, 1/5, 0), ×2, 16 cm⁻¹, 2.5 km/s, 24 ps, 2.3%; branch 3 at q = (1/9, 1/5, 0), ×4, 37 cm⁻¹, 3.9 km/s, 5.9 ps, 2.3%; branch 2 at q = (1/9, 1/5, 2/5), ×8, 29 cm⁻¹, 2.0 km/s, 15 ps, 2.3%; branch 3 at q = (1/9, 1/5, 1/5), ×8, 39 cm⁻¹, 3.7 km/s, 3.8 ps, 2.3%; branch 3 at q = (0, 1/5, 0), ×2, 23 cm⁻¹, 3.7 km/s, 11 ps, 2.2%. The modes nearest Γ also stand for the longer waves that the mesh misses, so their shares, and those of the lowest frequencies, depend on the mesh. The four-phonon rates are sampled at random, so the lifetime and share of a mode that is scattered mostly that way can be far off.", "It would be 28% higher without four-phonon scattering, the same with one isotope of each element, and the same by relaxation times, which treat every collision as resisting the flow. Tunnelling between modes gives 29% of it, or 0.22 W/(m K), which is left out of the shares of the heat above. Our own correction for the longest sound waves, which phono3py's mesh samples poorly, gives 9% of the conductivity. In grains of 100 nm, whose walls scatter every phonon, it is 0.71 W/(m K), or 91% as much. That includes 0.22 W/(m K) of tunnelling, which was calculated again with the walls' scattering added to the modes' widths. Of the heat in those grains, tunnelling aside, half is carried below 42 cm⁻¹ and nine tenths below 132, and the lowest three branches carry 61%. With tunnelling, the conductivity within such a grain is 0.87 W/(m K) along a, 0.77 along b and 0.48 along c. Tunnelling isn't calculated again for the mean values without four-phonon scattering and with one isotope of each element, but is held at 0.22 W/(m K).", "By the fitted force constants, the lowest optical mode at Γ is 58 cm⁻¹, moving the atoms mostly along c, with 92% of its kinetic energy on Rb; and the lowest mode of the waves that double the cell, at the zone-boundary point q = (0, 0, 1), is 34 cm⁻¹, moving the atoms mostly along a, with 61% of its kinetic energy on Zn (40% on Zn2 and 22% on Zn1) and 36% on S. Under 40 cm⁻¹ the fit can be off by tens of cm⁻¹, and can hide a weak instability. A mode can be low because its atoms are heavy, so these shares needn't show which atom is held most loosely.", "At 600 K its phonons are strongly damped. Heat then also shifts their frequencies, which is left out, and can change the value by a third or more.", "A separate calculation of its harmonic spectrum, by frozen waves, found no imaginary mode at its own wavevectors."]}, "run_times": {"this_property": ["Drawing of randomly displaced supercells: 2 s on 4 vCPUs (AMD EPYC).", "r²SCAN single point, 82 runs: from 7 s (54 atoms, 4 k-points) to 33 s (90 atoms, 2×2×2 k-mesh) on 16 vCPUs (AMD EPYC), summing to 20 min.", "r²SCAN DFPT permittivity and Born charges with their ground state (18 atoms, 24 k-points, further k-points of its own for the field's response): 35 s on 16 vCPUs (Intel Xeon).", "phono3py and FourPhonon, phonon Boltzmann transport with three-phonon scattering and randomly sampled four-phonon processes, after a fit of force constants to given forces (18 atoms, 450 three-phonon q-points): 3.6 min on 16 vCPUs (Intel Xeon).", "Together these used 6.4 vCPU-hours."]}}